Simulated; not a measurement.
{"formula": "CdZnS2", "space_group": "Cm", "property": "lattice thermal conductivity", "of": {"temperature_K": 300}, "method": {"name": "the phonons' Boltzmann equation with three-phonon, four-phonon and isotope scattering, and wave-like tunnelling between branches, on forces from r²SCAN", "program": "The DFT code, phono3py 4.13 and FourPhonon 1.3, with our own scripts for the force constants", "known_error": "In our test of r²SCAN near 300 K on 44 crystals that are bonded in three dimensions, it lay typically 13% above single crystals' measured values and 50% above polycrystals', and one in ten was off by a factor of 2."}, "notes": ["Cd and Zn are ordered here on sites with like surroundings, over which a real sample may mix them at random. The conductivity is the ordered model's. Scattering by disorder is left out, so the disordered alloy's may be several times lower, above all where it mixes unlike masses.", "The conductivity is a mean over directions, for the perfect lattice as it is at 0 K, whether or not that survives to this temperature.", "The force constants were fitted to the forces in 178 randomly displaced supercells, with Born charges found by perturbation theory with r²SCAN.", "The strongest bonds set the cubic forces' share, which says little of a loosely held atom.", "The carriers' medians are weighted by the heat that each mode carries, and that of the free path needn't be the product of the other two. These medians follow whichever modes still carry the heat, so more scattering can raise them.", "Branches are counted from the lowest at each wavevector.", "The phonons' mesh has 1,350 wavevectors, and a listed mode's share of the heat is that of all its equivalent wavevectors together. The modes nearest Γ also stand for the longer waves that the mesh misses, so their shares, and those of the lowest frequencies, depend on the mesh. The four-phonon rates are sampled at random, so the lifetime and share of a mode that is scattered mostly that way can be far off.", "Tunnelling between branches is in the conductivity, and is left out of the shares of the heat and of the medians.", "The grains' walls are taken to scatter every phonon. The values by axis within one grain include tunnelling.", "An element's sites are numbered in the order in which the structure lists them.", "Wavevectors q are in the reciprocal axes of the conventional cell.", "The remaining notes are on the crystal's structure and ground state.", "The gap in r²SCAN is typically 20 to 30% too narrow, by our tests."], "structure": {"cell": {"a": 13.169, "b": 3.954, "c": 6.942, "beta": 99.64}, "sites": [["Cd", "2a", 0, 0, 0], ["Cd", "2a", 0.2431, 0, 0.7322], ["Zn", "2a", 0.4918, 0, 0.4828], ["Zn", "2a", 0.7483, 0, 0.245], ["S", "2a", 0.1955, 0, 0.0718], ["S", "2a", 0.4381, 0, 0.7856], ["S", "2a", 0.6717, 0, 0.5258], ["S", "2a", 0.9286, 0, 0.3181]], "relaxed_in": "r²SCAN", "starting_structure": "a calculated one from the Alexandria database"}, "values": {"conductivity_W_per_m_K": 9.1, "conductivity_by_axis_W_per_m_K": {"a": 8.3, "b": 9.9, "c": 9.2}, "isotopically_pure_conductivity_W_per_m_K": 9.5, "conductivity_in_100_nm_grains_W_per_m_K": 4.2, "conductivity_by_axis_within_one_100_nm_grain_W_per_m_K": {"a": 3.5, "b": 5.2, "c": 4.0}, "frequency_below_which_heat_is_carried_in_100_nm_grains_cm-1": {"50%": 52, "90%": 121}, "percent_of_heat_by_the_lowest_three_branches_in_100_nm_grains": 58, "lattice_thermal_diffusivity_mm2_per_s": 5.4, "isochoric_heat_capacity_MJ_per_m3_K": 1.7, "heat_carriers": {"median_free_path_nm": 140, "median_speed_km_per_s": 2.2, "median_lifetime_ps": 58, "percent_of_heat_capacity_that_carries_half_the_heat": 0.81}, "frequency_below_which_heat_is_carried_cm-1": {"50%": 38, "90%": 82}, "percent_of_heat_by_frequency_cm-1": {"0 to 20": 14, "20 to 40": 42, "40 to 60": 24, "60 to 80": 9, "80 to 100": 3, "100 to 120": 2, "120 to 140": 3, "over 140": 2}, "percent_of_heat_by_branch": {"1": 25, "2": 31, "3": 20, "4": 6, "5": 4, "6": 3, "7 to 24": 11}, "modes_that_carry_the_most_heat": [{"branch": 3, "at": "q = (0, 0, 1/9)", "equivalent_wavevectors": 2, "frequency_cm-1": 25, "speed_km_per_s": 4.8, "lifetime_ps": 160, "percent_of_heat": 2.6}, {"branch": 3, "at": "q = (0, 1/15, 0)", "equivalent_wavevectors": 2, "frequency_cm-1": 27, "speed_km_per_s": 4.6, "lifetime_ps": 140, "percent_of_heat": 2.2}, {"branch": 3, "at": "q = (1/5, 0, −1/9)", "equivalent_wavevectors": 2, "frequency_cm-1": 34, "speed_km_per_s": 5.0, "lifetime_ps": 130, "percent_of_heat": 2.1}, {"branch": 3, "at": "q = (1/5, 0, 0)", "equivalent_wavevectors": 2, "frequency_cm-1": 27, "speed_km_per_s": 5.1, "lifetime_ps": 120, "percent_of_heat": 2.0}, {"branch": 3, "at": "q = (1/5, 1/15, 0)", "equivalent_wavevectors": 4, "frequency_cm-1": 35, "speed_km_per_s": 4.4, "lifetime_ps": 79, "percent_of_heat": 1.9}, {"branch": 3, "at": "q = (0, 1/15, 1/9)", "equivalent_wavevectors": 4, "frequency_cm-1": 38, "speed_km_per_s": 4.8, "lifetime_ps": 66, "percent_of_heat": 1.8}, {"branch": 2, "at": "q = (0, 0, 1/9)", "equivalent_wavevectors": 2, "frequency_cm-1": 14, "speed_km_per_s": 2.5, "lifetime_ps": 360, "percent_of_heat": 1.6}, {"branch": 2, "at": "q = (0, 1/15, 1/9)", "equivalent_wavevectors": 4, "frequency_cm-1": 19, "speed_km_per_s": 3.4, "lifetime_ps": 110, "percent_of_heat": 1.6}], "heat_capacity_weighted_anharmonic_linewidth_percent_of_frequency": 1.3, "cubic_forces_at_classical_thermal_displacements_percent_of_harmonic": 22, "four_phonon_percent_of_heat_carrying_phonons_scattering": 21, "tunnelling_percent_of_conductivity": 1}, "ground_state": {"method": "r²SCAN", "program": "dft", "energy_above_hull_meV_per_atom": 14, "magnetic_order": "none"}, "notes_on_the_results": {"notes": ["The conductivity would be 31% higher without four-phonon scattering, and unchanged in the relaxation-time approximation.", "Our own correction for the longest sound waves, which phono3py's mesh samples poorly, gives 12% of the conductivity.", "By the fitted force constants, the lowest optical mode at Γ is 45 cm⁻¹, moving the atoms mostly along b, with 81% of its kinetic energy on Cd (46% on Cd1 and 35% on Cd2) and 16% on S; and the lowest mode of the waves that double the cell, at the zone-boundary point q = (1, 0, 0), is 39 cm⁻¹, moving the atoms mostly along b, with 74% of its kinetic energy on Cd (74% on Cd1) and 18% on S (15% on S2). Under 40 cm⁻¹ the fit can be off by tens of cm⁻¹, and can hide a weak instability. A mode can be low because its atoms are heavy, so these shares needn't show which atom is held most loosely.", "A separate calculation of its harmonic spectrum, by frozen waves, found no imaginary mode at its own wavevectors.", "The remaining notes are on the crystal's structure and ground state.", "Another structure of this formula, one built by analogy in space group I-42d, lies 6 meV per atom below the crystal."]}, "run_times": {"this_property": ["Drawing of randomly displaced supercells: 2 s on 4 vCPUs (Intel Xeon).", "r²SCAN single point, 86 runs: from 6 s (40 atoms, 2×2×2 k-mesh) to 21 s (40 atoms, 3×3×3 k-mesh) on 16 vCPUs (AMD EPYC), summing to 15 min.", "r²SCAN single point, 96 runs: from 12 s (24 atoms, 2×2×2 k-mesh) to 30 s (32 atoms, 12 k-points) on 4 vCPUs (AMD EPYC), summing to 31 min.", "r²SCAN DFPT permittivity and Born charges with their ground state (8 atoms, 80 k-points, further k-points of its own for the field's response): 30 s on 16 vCPUs (AMD EPYC).", "phono3py and FourPhonon, phonon Boltzmann transport with three-phonon scattering and randomly sampled four-phonon processes, after a fit of force constants to given forces (8 atoms, 1,350 three-phonon q-points): 5.5 min on 16 vCPUs (AMD EPYC).", "Together these used 7.6 vCPU-hours."]}}